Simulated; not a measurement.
{"material": "amorphous SiO₂/largely crystalline HfO₂ with an oxide layer of 75% Ta and 25% Al", "family": "dipole layers between amorphous silica and largely crystalline hafnia", "design": {"dopant": "Al", "codopant": "Ta", "share": 75}, "added_cations_1e14_per_cm2": {"Al": 1.81, "Ta": 5.44}, "method": "Learned potentials made this structure. NEP89 quenched the two films, and PET-MAD relaxed them, and then, with every mass set to 25 u, melted the middle of the stack at 5000 K, held it at 3200 K for 4.5 ps, cooled it to 1400 K in 9 ps and then to 100 K, and relaxed it. r²SCAN at 500 eV (PAW, Γ point, dipole correction) then relaxed it for up to 12 steps, towards 0.12 eV/Å. Atoms tagged 0 stayed where the potentials put them, and those tagged 2 moved as one body. The undoped stacks' and crystalline oxides' values were calculated beforehand in the DFT code, with the same PAW files. A threshold shift is the vacuum step of a blank, which is the same stack with a layer of HfO₂, less this stack's.", "check_against_measurements": "This method missed its check: for six elements, differences between mean shifts were 0.32 V off, where 0.25 was allowed and predicting no change gives 0.44. That supports a large change's direction, and not its size. The other quantities are unchecked. Measured with Al alone, in other stacks: +40 mV for each 10¹⁴/cm² (Suarez-Segovia et al., IEEE Electron Device Letters), and +0.12 V for 0.56 nm of its oxide (Zheng et al., IEEE Transactions on Electron Devices, 2022).", "limits": "There is no silicon channel, gate metal or fixed charge, and the layer was put at the interface by hand. The potentials have no explicit long-range electrostatics. PET-MAD's energies favour large dipoles more than r²SCAN's do, so it probably exaggerates differences between layers. The slab's free faces can set its gap. The melt's height is fixed by an assumed volume for each oxide, which the added thickness mostly repeats.", "note": "This is one small glass. Its step scatters from glass to glass by 0.6 to 1.2 V, depending on the layer, so only the mean of many is a prediction. A state's shares are as the DFT code divides it among the atoms, and another division would give other shares.", "zero_of_the_shifts": "The blank only adds HfO₂ to HfO₂, which should shift nothing, yet its vacuum step lies 0.26 ± 0.05 V from that of the stack with no layer, for an unknown cause. So the zero of these shifts is unsure by about that much, and those from the blank were mostly more negative than the measured ones.", "threshold_shift_of_all_cells_V": {"mean": 0.017, "standard_error": 0.079, "cells": 126, "mean_from_the_stack_with_no_layer": 0.278}, "r2SCAN": {"vacuum_step_hafnia_less_silica_eV": -1.883, "slab_gap_eV": 1.272, "highest_filled_state_shares": {"O": 0.93, "Si": 0.06, "Hf": 0.0, "Al": 0.0, "Ta": 0.0}, "lowest_empty_state_shares": {"O": 0.38, "Si": 0.02, "Hf": 0.04, "Al": 0.0, "Ta": 0.57}, "threshold_shift_V": 0.029, "largest_force_left_eV_per_angstrom": 0.095, "dopants": {"Al": {"effective_coordination_number": 4.17, "oxygen_bond_angstrom": 1.781, "share_of_its_oxygens_on_Si": 0.44, "share_of_its_oxygens_on_Hf": 0.56}, "Ta": {"effective_coordination_number": 4.58, "oxygen_bond_angstrom": 1.904, "share_of_its_oxygens_on_Si": 0.31, "share_of_its_oxygens_on_Hf": 0.65}}, "Si_O_Si_bridges": 42, "oxygens_on_one_Si": 12, "O_O_bonds": 0}, "structure_from_the_learned_potentials": {"cell_angstrom": [10.5, 10.5, 29.0], "elements": "O O O O O O O O O O Si O O Si O Si O Si Si Si O O Si O Si Si O O O O O O O O O Si Si Si Si O O O O Si Si Si Si O O O O O O Si O Si Si Si O Si Si O O O Si O O O O O O O Hf O O Hf O O O Hf Hf O Hf O Hf Hf Hf Hf O Hf O O Hf O O O Hf Hf Hf O O O O O O O O O O O O Hf Hf O Hf Hf O O O Hf O O Hf O O O O O Hf O O O O O O Hf O O Hf O O O O Hf O Al O O Ta O Ta Ta O O O Al O O O Ta Ta O O O O Ta O O O O", "tags": "00000010100110011001011100111000000101111111001101010010101110101011111111121122221111221121212211222221111222121122121111112121212212212211222211111111111111111111111111", "positions_angstrom": [[5.554, 1.892, 6.01], [6.562, 4.452, 5.502], [10.26, 9.547, 7.448], [0.335, 1.472, 8.567], [4.855, 10.169, 7.375], [3.696, 0.195, 5.034], [8.636, 2.335, 11.56], [0.95, 10.071, 5.121], [2.819, 9.781, 11.637], [6.982, 8.707, 7.476], [5.445, 3.518, 6.305], [2.625, 7.88, 13.337], [5.141, 0.992, 12.981], [2.313, 3.588, 5.938], [0.058, 5.784, 7.713], [3.633, 6.78, 9.341], [0.722, 3.323, 10.909], [0.138, 5.9, 6.099], [1.889, 1.726, 8.17], [3.604, 8.446, 12.117], [4.656, 7.613, 8.28], [2.091, 7.162, 8.841], [10.34, 5.293, 14.304], [7.866, 3.627, 9.406], [2.177, 0.62, 5.494], [10.296, 10.442, 8.776], [5.996, 2.899, 11.321], [0.583, 1.953, 14.482], [7.1, 1.274, 9.627], [8.821, 9.131, 5.417], [3.919, 3.954, 5.847], [5.776, 3.847, 7.895], [0.394, 7.495, 5.749], [2.238, 0.575, 7.103], [6.264, 9.827, 5.234], [6.039, 10.126, 13.014], [7.304, 8.705, 5.862], [4.837, 2.455, 12.373], [0.604, 6.566, 9.051], [9.998, 6.831, 13.909], [8.919, 9.989, 9.82], [6.63, 5.762, 9.943], [3.8, 7.474, 10.874], [1.951, 2.269, 11.046], [7.601, 5.665, 5.945], [6.919, 4.729, 8.699], [7.283, 10.312, 10.223], [5.014, 8.88, 12.791], [7.612, 5.646, 7.567], [3.847, 5.237, 9.418], [9.173, 5.46, 5.498], [0.247, 8.876, 11.927], [2.057, 3.175, 7.486], [10.387, 9.056, 5.905], [0.986, 9.883, 9.722], [5.102, 0.3, 5.891], [7.438, 6.134, 11.298], [5.566, 8.991, 8.241], [0.632, 5.724, 10.483], [1.26, 9.965, 11.31], [7.41, 2.582, 10.54], [7.103, 7.134, 5.408], [4.984, 3.531, 13.621], [1.957, 2.213, 5.072], [10.33, 4.643, 11.347], [1.336, 4.87, 5.588], [6.07, 9.397, 9.714], [8.753, 5.118, 11.381], [3.273, 2.609, 11.931], [9.968, 7.635, 9.358], [2.588, 1.773, 9.636], [7.129, 10.276, 11.814], [6.63, 5.711, 19.823], [6.377, 9.546, 18.239], [8.414, 6.988, 20.2], [1.41, 7.236, 22.433], [8.07, 4.395, 20.009], [8.419, 3.187, 17.224], [8.41, 5.871, 23.909], [10.16, 4.571, 23.538], [4.912, 1.987, 22.436], [4.912, 5.868, 23.905], [10.152, 5.497, 19.749], [8.566, 1.639, 20.262], [1.493, 2.984, 18.671], [2.309, 5.515, 16.671], [6.658, 9.82, 23.535], [6.663, 4.575, 23.536], [0.91, 6.095, 18.07], [6.694, 0.41, 19.842], [6.658, 8.347, 22.143], [1.541, 4.446, 20.151], [1.409, 1.985, 22.437], [1.487, 7.049, 20.262], [1.409, 8.676, 23.958], [8.408, 0.618, 23.913], [3.133, 5.635, 19.865], [10.24, 0.22, 19.666], [10.158, 9.822, 23.536], [3.161, 3.097, 22.152], [10.16, 3.097, 22.15], [8.407, 8.677, 23.955], [4.913, 3.428, 23.963], [6.374, 7.125, 18.326], [0.162, 1.408, 18.01], [1.471, 9.678, 19.906], [4.856, 7.074, 20.323], [4.906, 0.618, 23.908], [10.16, 8.347, 22.146], [3.16, 8.348, 22.146], [8.754, 6.087, 17.895], [8.409, 7.235, 22.431], [1.56, 8.132, 18.459], [4.015, 5.732, 15.222], [4.909, 7.236, 22.431], [3.161, 4.571, 23.538], [1.422, 1.65, 20.299], [1.411, 5.867, 23.906], [8.262, 8.357, 16.311], [8.201, 8.245, 18.336], [6.823, 5.349, 15.231], [10.201, 8.869, 18.309], [10.08, 2.418, 16.132], [8.933, 0.621, 16.251], [8.411, 3.428, 23.963], [8.379, 9.744, 19.764], [10.157, 5.819, 21.951], [1.857, 7.651, 16.263], [8.41, 1.985, 22.438], [4.878, 1.724, 20.332], [1.409, 3.425, 23.966], [3.152, 0.57, 21.952], [9.464, 4.665, 15.492], [3.16, 5.82, 21.952], [10.156, 0.569, 21.953], [3.147, 0.371, 19.845], [4.909, 8.676, 23.959], [6.657, 0.57, 21.952], [4.922, 3.043, 18.744], [10.071, 3.656, 19.008], [1.407, 0.617, 23.91], [6.662, 5.82, 21.948], [6.663, 3.098, 22.149], [3.158, 9.823, 23.536], [3.45, 6.908, 18.228], [8.375, 2.927, 19.062], [3.326, 9.394, 18.247], [4.902, 9.683, 20.216], [8.675, 9.754, 15.125], [6.305, 4.547, 17.871], [9.671, 1.849, 13.177], [5.395, 5.268, 14.084], [6.872, 9.908, 14.373], [1.024, 1.048, 11.763], [1.214, 3.646, 16.722], [9.469, 8.359, 10.809], [9.222, 0.094, 13.363], [6.324, 5.943, 12.547], [0.118, 9.213, 14.922], [7.859, 4.912, 16.785], [1.14, 7.755, 14.52], [8.594, 2.514, 14.458], [10.467, 4.349, 12.987], [1.356, 5.629, 14.83], [3.249, 4.325, 18.144], [4.892, 8.37, 18.804], [3.28, 1.799, 18.388], [8.016, 7.633, 11.392], [4.919, 4.495, 20.113], [6.702, 2.037, 18.636]]}, "structure_after_r2SCAN": {"cell_angstrom": [10.5, 10.5, 29.0], "elements": "O O O O O O O O O O Si O O Si O Si O Si Si Si O O Si O Si Si O O O O O O O O O Si Si Si Si O O O O Si Si Si Si O O O O O O Si O Si Si Si O Si Si O O O Si O O O O O O O Hf O O Hf O O O Hf Hf O Hf O Hf Hf Hf Hf O Hf O O Hf O O O Hf Hf Hf O O O O O O O O O O O O Hf Hf O Hf Hf O O O Hf O O Hf O O O O O Hf O O O O O O Hf O O Hf O O O O Hf O Al O O Ta O Ta Ta O O O Al O O O Ta Ta O O O O Ta O O O O", "tags": "00000010100110011001011100111000000101111111001101010010101110101011111111121122221111221121212211222221111222121122121111112121212212212211222211111111111111111111111111", "positions_angstrom": [[5.554, 1.892, 6.01], [6.562, 4.452, 5.502], [10.26, 9.547, 7.448], [0.335, 1.472, 8.567], [4.855, 10.169, 7.375], [3.696, 0.195, 5.034], [8.794, 2.341, 11.493], [0.95, 10.071, 5.121], [3.063, 9.738, 11.398], [6.982, 8.707, 7.476], [5.445, 3.518, 6.305], [2.906, 7.984, 13.264], [5.337, 0.981, 13.033], [2.313, 3.588, 5.938], [0.058, 5.784, 7.713], [3.717, 6.689, 9.322], [0.842, 3.224, 10.97], [0.138, 5.9, 6.099], [1.889, 1.726, 8.17], [3.859, 8.454, 11.995], [4.656, 7.613, 8.28], [2.179, 7.156, 8.842], [10.77, 5.368, 14.219], [7.917, 3.64, 9.366], [2.177, 0.62, 5.494], [10.296, 10.442, 8.776], [6.147, 2.84, 11.295], [0.943, 1.991, 14.274], [7.252, 1.254, 9.559], [8.821, 9.131, 5.417], [3.919, 3.954, 5.847], [5.776, 3.847, 7.895], [0.394, 7.495, 5.749], [2.238, 0.575, 7.103], [6.264, 9.827, 5.234], [6.26, 10.128, 13.005], [7.304, 8.705, 5.862], [5.016, 2.421, 12.377], [0.702, 6.549, 9.009], [10.338, 6.898, 13.924], [8.999, 9.955, 9.818], [6.752, 5.784, 9.951], [3.991, 7.364, 10.862], [2.136, 2.229, 11.03], [7.601, 5.665, 5.945], [6.919, 4.729, 8.699], [7.364, 10.293, 10.18], [5.253, 8.892, 12.705], [7.612, 5.646, 7.567], [3.94, 5.168, 9.368], [9.173, 5.46, 5.498], [0.487, 8.844, 11.878], [2.057, 3.175, 7.486], [10.387, 9.056, 5.905], [1.05, 9.886, 9.65], [5.102, 0.3, 5.891], [7.636, 6.145, 11.248], [5.566, 8.991, 8.241], [0.792, 5.63, 10.377], [1.477, 9.92, 11.199], [7.545, 2.556, 10.484], [7.103, 7.134, 5.408], [5.193, 3.51, 13.608], [1.957, 2.213, 5.072], [10.492, 4.619, 11.289], [1.336, 4.87, 5.588], [6.109, 9.416, 9.709], [8.919, 5.098, 11.341], [3.463, 2.56, 11.906], [10.08, 7.61, 9.38], [2.676, 1.754, 9.586], [7.297, 10.314, 11.773], [7.244, 5.725, 19.656], [6.974, 9.574, 18.092], [9.024, 7.013, 20.043], [2.036, 7.249, 22.268], [8.695, 4.421, 19.885], [8.975, 3.204, 17.122], [9.036, 5.884, 23.744], [10.786, 4.584, 23.373], [5.538, 2.0, 22.271], [5.538, 5.881, 23.74], [10.749, 5.486, 19.608], [9.188, 1.65, 20.101], [2.096, 2.986, 18.495], [2.79, 5.519, 16.506], [7.284, 9.833, 23.37], [7.289, 4.588, 23.371], [1.459, 6.098, 17.945], [7.295, 0.426, 19.679], [7.285, 8.361, 21.978], [2.153, 4.442, 19.99], [2.035, 1.999, 22.272], [2.099, 7.056, 20.111], [2.035, 8.689, 23.793], [9.034, 0.631, 23.747], [3.725, 5.645, 19.7], [10.836, 0.225, 19.504], [10.784, 9.835, 23.371], [3.787, 3.11, 21.986], [10.786, 3.111, 21.985], [9.033, 8.69, 23.79], [5.54, 3.441, 23.797], [6.959, 7.146, 18.165], [0.752, 1.389, 17.826], [2.072, 9.691, 19.755], [5.472, 7.091, 20.158], [5.533, 0.631, 23.743], [10.786, 8.36, 21.981], [3.786, 8.362, 21.981], [9.289, 6.1, 17.752], [9.036, 7.249, 22.266], [2.15, 8.159, 18.318], [4.46, 5.831, 15.174], [5.535, 7.249, 22.266], [3.787, 4.584, 23.373], [2.035, 1.659, 20.124], [2.037, 5.88, 23.741], [8.747, 8.349, 16.164], [8.797, 8.266, 18.188], [7.27, 5.164, 15.11], [10.785, 8.894, 18.157], [10.585, 2.401, 15.992], [9.312, 0.644, 16.174], [9.037, 3.442, 23.797], [8.976, 9.76, 19.619], [10.783, 5.832, 21.785], [2.294, 7.705, 16.167], [9.036, 1.998, 22.273], [5.474, 1.732, 20.172], [2.035, 3.438, 23.8], [3.778, 0.583, 21.786], [9.995, 4.654, 15.422], [3.786, 5.834, 21.786], [10.782, 0.582, 21.788], [3.748, 0.388, 19.68], [5.536, 8.689, 23.794], [7.283, 0.583, 21.786], [5.515, 3.071, 18.6], [10.678, 3.653, 18.856], [2.033, 0.63, 23.745], [7.288, 5.833, 21.783], [7.289, 3.111, 21.984], [3.784, 9.836, 23.371], [4.016, 6.94, 18.084], [8.979, 2.956, 18.936], [3.92, 9.423, 18.099], [5.506, 9.694, 20.071], [9.014, 9.812, 15.016], [6.877, 4.561, 17.784], [9.952, 1.884, 13.037], [5.772, 5.212, 14.044], [7.153, 9.893, 14.332], [1.264, 0.974, 11.733], [1.756, 3.638, 16.549], [9.645, 8.376, 10.816], [9.482, 0.13, 13.243], [6.554, 5.958, 12.517], [0.478, 9.335, 14.827], [8.403, 4.91, 16.641], [1.481, 7.853, 14.468], [8.974, 2.549, 14.394], [10.728, 4.44, 12.912], [1.8, 5.693, 14.679], [3.813, 4.344, 17.968], [5.486, 8.386, 18.655], [3.887, 1.81, 18.228], [8.206, 7.636, 11.41], [5.508, 4.511, 19.972], [7.302, 2.074, 18.523]]}, "run_times": ["melt and quench of 2 cells with the learned potential PET-MAD, 64 runs (170 atoms): 2,696 to 5,265 s each on 4 vCPUs (AMD EPYC, Intel Xeon).", "r²SCAN relaxation, 128 runs (170 atoms): 122 to 1,030 s each on 16 vCPUs (AMD EPYC, Intel Xeon).", "HSE06 single point, 4 runs (170 atoms): 577 to 1,175 s each on 16 vCPUs (Intel Xeon)."]}